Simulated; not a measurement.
{"formula": "Na3IrCl7", "space_group": "Cm", "property": "magnetic ground state among collinear orders", "method": {"name": "r²SCAN+rVV10", "program": "The DFT code, and the DFT code for spin–orbit coupling, in r²SCAN's locally collinear form", "known_error": "On insulators without a U in our tests, it told rightly whether a magnet has a net moment or is an antiferromagnet in 124 of 135, missed measured ordered moments by 0.4 μB on average, and gave an order to 9 of 22 that really have none. Its competing phases and elements may have used any of our builds. Put on one zero, their energies agreed within 0.13 meV per atom in nine of ten, but about one magnetic run in fifty ended in another state."}, "notes": ["The moments are spins alone, and a site's is that within a sphere whose radius is about 0.4 of its atom's shortest bond. That holds only a third to three quarters of a 4d or 5d ion's spin.", "A label such as Cl1 counts that element's sites, in the structure's order.", "The values with spin–orbit coupling rest on a further run, with no atom moved and the spins started along c. All the others leave it out.", "The ground state's two gaps alone don't show whether spin–orbit coupling has inverted the bands.", "Without a U, the gap in r²SCAN+rVV10 of a compound with moments on an open d shell can be several times too narrow.", "The magnetic orders were compared without spin–orbit coupling, which is strong on Ir, and can change which is lowest."], "caution": "Some of these results are doubtful; see the notes after them.", "structure": {"cell": {"a": 10.625, "b": 8.454, "c": 6.64, "beta": 95.69}, "sites": [["Na", "2a", 0, 0, 0], ["Na", "4b", 0.1662, 0.273, 0.4752], ["Ir", "2a", 0.6604, 0, 0.975], ["Cl", "2a", 0.0669, 0, 0.3918], ["Cl", "2a", 0.5317, 0, 0.2441], ["Cl", "2a", 0.7934, 0, 0.7066], ["Cl", "4b", 0.0326, 0.3068, 0.8083], ["Cl", "4b", 0.2872, 0.3052, 0.1307]], "relaxed_in": "r²SCAN+rVV10", "starting_structure": "a calculated one from the Alexandria database"}, "values": {"magnetic_order": "ferromagnetic", "kind_of_order_is_decided_in_this_method": false, "net_moment_μB_per_formula_unit": 1.0, "magnetisation_T": 0.039, "site_moments_μB": {"Ir": 0.54, "Cl1": 0.03, "Cl4": 0.04, "Cl5": 0.07}, "with_spin_orbit": {"sizes_of_spin_moments_μB": {"Ir": 0.08}, "net_spin_moment_μB_per_formula_unit": 0.16}, "without_it_on_the_same_k_points": {"sizes_of_spin_moments_μB": {"Ir": 0.54}, "net_spin_moment_μB_per_formula_unit": 1.0}, "list_of_orders": [{"order": "spins opposed in none of the Ir–Ir pairs at 6.64 Å and all at 6.79 Å", "energy_meV_per_magnetic_atom": -0.2}, {"order": "spins opposed in all of the Ir–Ir pairs at 6.64 Å and all at 6.79 Å", "energy_meV_per_magnetic_atom": -0.2}, {"order": "spins opposed in none of the Ir–Ir pairs at 6.64 Å and half at 6.79 Å", "energy_meV_per_magnetic_atom": -0.1}, {"order": "spins opposed in all of the Ir–Ir pairs at 6.64 Å and half at 6.79 Å", "energy_meV_per_magnetic_atom": -0.1}, {"order": "parallel spins", "energy_meV_per_magnetic_atom": 0}]}, "ground_state": {"method": "r²SCAN+rVV10", "program": "The DFT code, and the DFT code for spin–orbit coupling, in r²SCAN's locally collinear form", "energy_above_hull_meV_per_atom": 82}, "notes_on_the_results": {"notes": ["By their coarse meshes of k-points, the list's energies can be several meV off.", "The lowest orders that were compared lie within 1 meV per magnetic atom of each other, so in this method the crystal would order only below about 10 K, if at all, unless other pairs of spins couple more strongly.", "The magnetic order is undecided, since the lowest states are too close to rank with confidence. One of them has opposed spins and no net moment, and the values are for another.", "No state is clearly lower than this one, of those found from seven collinear starts. The list's distances and energies, per Ir, are from rougher runs with fewer k-points, on the structure relaxed from parallel spins. With the full k-points, and relaxed only where that promised a gain, the best other state lies 0.2 meV per Ir lower. That is so slight that parallel spins are shown by convention. The gap depends on the order: in r²SCAN+rVV10 and on the same k-points, another state, with opposed spins and no net moment, has a gap that is 0.13 eV wider. The list leaves out further states, from +0.1 up.", "The two runs' gaps are 0.43 eV with the coupling and 0.20 eV without it. The gap with the coupling is given as it stands, so its difference from the ground state's own gap includes the change of PAW data. The spins' common axis was held where it started, and another may be lower in energy.", "With spin–orbit coupling, Ir's spin density can point many ways within each atom, and r²SCAN has no unique form for that. The run with it takes the locally collinear form, which follows the spin's direction at each point. The gap and Ir's spin can depend strongly on that choice, and on the code. The projected form, which is the DFT code's default and takes only the spin along one axis, tends to give narrower gaps, and the multicollinear form wider ones. None is known to be the most accurate.", "The integral of the spin density's size, whatever its direction, is 1.09 μB per formula unit with the coupling and 1.13 without it."]}}